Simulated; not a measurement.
{"formula": "Cu2MnCr3O8", "space_group": "R-3m", "property": "orbital make-up of the electronic states", "method": {"name": "r²SCAN+U (U = 3 eV on Cu, 1.7 eV on Mn and 1 eV on Cr), with Löwdin's projections of the states", "program": "our DFT code", "known_error": "In our tests on eleven compounds of Cr to Ni, VASP's U, which acts on other orbitals than our DFT code's, gave the d states 1 to 9 points more of the valence edge, in one made the lowest empty state another band's, and moved the d states' centre up by up to 0.4 eV and the anion's p down by up to 0.6 in the five where those were compared, while another choice of orbitals often changes a share by 10 to 60% of itself."}, "notes": ["Our DFT code projects the states on free atoms' orbitals, made orthogonal by Löwdin's method, and our own script averages over energy, so counts and shares are approximate.", "A shell's centre is the mean energy of the middle 80% of its filled states, over all its element's atoms, and its marks are the means around their 10% and 90% points. Its count includes its share of the bonds, so a formally empty shell has one too.", "What a shell has below the lowest energy that is counted, as in the 2s bands of N, O and F, is left out, so its count can be short.", "Energies are from the Fermi level, and states are counted down to −12 eV. A shell may have gaps between its marks, so its centre is a mean and needn't be a level. Weight in a distant band can pull a mark far out, and the centre too.", "The U lowers the filled states of the shell that it acts on and raises the empty ones, so these figures depend on its size.", "Densities of states are of both spins, and are converged to about 5%, except beside narrow peaks and in dips. Those at the Fermi level are averaged over about 0.1 eV, so beside a steep edge they take in its tail.", "The rest of the states lies in shells that aren't named, such as most elements' outer s, or in no orbital, as between the atoms. Most metals' empty p shells aren't projected on, so their neighbours' counts and shares take in part of that weight.", "The remaining notes are on the crystal's structure and ground state.", "r²SCAN+U can choose the wrong magnetic order, or give one to a crystal that really has none."], "caution": "The crystal's structure or ground state is in some doubt; see the notes after the results.", "values": {"filled_shells": {"Cu 3d": {"electrons_per_atom": 9.5, "centre_eV": -2.51, "lower_mark_eV": -5.1, "upper_mark_eV": -1.1}, "Mn 3d": {"electrons_per_atom": 4.8, "centre_eV": -5.26, "lower_mark_eV": -7.3, "upper_mark_eV": -2.7}, "Cr 3d": {"electrons_per_atom": 4.1, "centre_eV": -3.02, "lower_mark_eV": -6.4, "upper_mark_eV": -1.0}, "O 2p": {"electrons_per_atom": 5.0, "centre_eV": -4.68, "lower_mark_eV": -6.7, "upper_mark_eV": -2.0}}, "states_at_the_fermi_level_per_eV_per_atom": 0.17, "mean_states_per_eV_per_atom_in_ranges_from_the_fermi_level": {"−1.5 to 0 eV": 0.49, "−0.3 to 0 eV": 0.22, "0 to 0.3 eV": 0.24, "0 to 1.5 eV": 0.14}, "shares_at_the_fermi_level_percent": {"Cu 3d": 52, "O 2p": 25, "Cr 3d": 14, "Mn 3d": 3, "the rest": 5}, "states_at_the_fermi_level_per_eV_per_atom_of_its_element": {"Cu 3d": 0.62, "Mn 3d": 0.077, "Cr 3d": 0.11, "O 2p": 0.075}}, "structure": {"cell": {"a": 5.937, "c": 14.183}, "sites": [["Cu", "6c", 0, 0, 0.3738], ["Mn", "3a", 0, 0, 0], ["Cr", "9d", 0.5, 0, 0.5], ["O", "6c", 0, 0, 0.2365], ["O", "18h", 0.146, 0.854, 0.0852]], "relaxed_in": "r²SCAN+U (U = 3 eV on Cu, 1.7 eV on Mn and 1 eV on Cr)", "starting_structure": "a guess, made by putting other elements into another crystal's structure, and relaxing or resizing it with learned potentials"}, "ground_state": {"method": "r²SCAN+U", "program": "our DFT code", "energy_above_hull_meV_per_atom": 9, "magnetic_order": "ferrimagnetic"}, "notes_on_the_results": {"notes": ["Within 1.5 eV of the Fermi level the density of states, per eV and atom and averaged over about 0.1 eV, is highest (1.21) at the lower end of that range. Unaveraged, it is under 0.002, as in a gap or a very light band, from about +0.33 to +0.63 eV.", "The remaining notes are on the crystal's structure and ground state.", "The Cu ions lie on a symmetry axis and, by a rough count from the net moment, may have their d level partly filled, and no run started from a Jahn–Teller distortion that alternates from ion to ion. So r²SCAN+U could have missed a gap that needs such a distortion, or an order of the orbitals or charges.", "The electrons with a U may settle in several states, and this is the lowest that a search found in this cell.", "The ground state's Fermi level lies about 0.3 eV below a gap of about 0.4 eV, with 1 hole between them for every 14 atoms.", "The crystal comes out as a metal with its U, which suits insulators: a U favours moments, and an order of charges or orbitals that would open a gap can be missed."]}, "run_times": {"this_property": ["Our DFT code, r²SCAN+U single point with density of states (14 atoms, 8×8×8 k-mesh, 14×14×14 k-mesh for the density of states, spin-polarised): 50 s on 16 vCPUs (AMD EPYC)."]}}